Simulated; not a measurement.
{"material": "amorphous B₀.₇Al₀.₃O₁.₅ on Si", "family": "amorphous insulators on silicon, germanium and other cubic channels", "design": {"channel": "Si", "host": "B", "guest": "Al", "share": 0.3, "nitrogen": 0}, "what": "one cell of amorphous B₀.₇Al₀.₃O₁.₅", "formula": "Al15B35O75", "method": "Quenched from the melt with the learned potential PET-MAD, which also gave the vibrations, and relaxed with its cell in r²SCAN (our DFT code). The gap with vibrations is from one snapshot, so its difference from the gap at rest is noisy. A gap is at Γ. It passes over one filled level for every 20 anions, and up to as many empty ones that are spread over fewer than ten atoms. The optical permittivity is from r²SCAN in VASP.", "check_against_measurements": {"summary": "This method failed its check, against internal photoemission from one group on 12 channels and photoemission from seven groups on silicon. Between channels, a change in the insulator's conduction edge over the channel's valence edge was 0.68 eV off (root mean square), where 0.5 was allowed and predicting no change gives 0.70. A change of insulator was 0.69 eV off for electrons, against 0.64, and 0.87 for holes, against 0.92. Without silica, both were about twice as far off as predicting no change. Against internal photoemission, the conduction edges of insulators other than silica lay 0.5 eV too low on silicon, on average, and 0.5 eV too high on germanium. Barriers for holes were 0.7 eV too high on average, and Al₂O₃'s and HfO₂'s on silicon 0.9 to 2.3 eV too high. Nine of the alloy channels weren't compared, SiGe among them. The channel's gap, which the barrier for electrons subtracts, is unchecked, as are the density, the permittivity and the bonds.", "properties": {}}, "caveats": ["By our own rule, a cell is partly crystallised if its cations' strongest Bragg peak is over half a perfect crystal's. Glassy ones have 0.15 to 0.4 of it, and some lie between.", "The hybrid's gaps of these glasses can miss those of real films by about 2 eV either way. Silica's is 9.9 eV against a measured 8.9 (Afanas'ev and Stesmans, 2000)."], "quench_ps": 14.4, "partly_crystallised": false, "density_g_cm3": 1.909, "optical_permittivity_zz": 2.147, "gap_ev": {"r2scan": 5.526, "hse06": 6.639, "dielectric_dependent_pbe0": 9.602, "dielectric_dependent_pbe0_with_vibrations": 9.338}, "cations": {"Al": {"anions_around": 4.2, "median_bond_angstrom": 1.779}, "B": {"anions_around": 3.029, "median_bond_angstrom": 1.367}}, "largest_force_left_ev_angstrom": 0.045, "structure_from_learned_potential": {"lattice_angstrom": [[12.046, 0.0, 0.0], [0.0, 12.046, 0.0], [0.0, 0.0, 12.046]], "sites_fractional": [["Al", 0.3958, 0.809, 0.6284], ["O", 0.9199, 0.3357, 0.0787], ["O", 0.9893, 0.5835, 0.4604], ["O", 0.4096, 0.7148, 0.5142], ["B", 0.1814, 0.4244, 0.2682], ["O", 0.1939, 0.7082, 0.3898], ["O", 0.1945, 0.4513, 0.7358], ["Al", 0.8064, 0.2887, 0.3936], ["O", 0.4662, 0.9336, 0.631], ["B", 0.7058, 0.4891, 0.0236], ["B", 0.4527, 0.8345, 0.0286], ["O", 0.8897, 0.3525, 0.876], ["O", 0.6158, 0.3792, 0.8178], ["Al", 0.3673, 0.6308, 0.8116], ["O", 0.3692, 0.3793, 0.096], ["B", 0.1495, 0.0561, 0.2561], ["O", 0.6498, 0.9358, 0.7096], ["O", 0.6991, 0.1614, 0.9062], ["O", 0.1784, 0.9974, 0.1623], ["O", 0.0865, 0.852, 0.4777], ["O", 0.7434, 0.3731, 0.0029], ["B", 0.1604, 0.5445, 0.8005], ["O", 0.1394, 0.4257, 0.1644], ["B", 0.0308, 0.8114, 0.9967], ["O", 0.8159, 0.676, 0.5048], ["B", 0.9007, 0.0532, 0.832], ["O", 0.5598, 0.8375, 0.0651], ["O", 0.1277, 0.4173, 0.3639], ["B", 0.3423, 0.4681, 0.1545], ["O", 0.5222, 0.2958, 0.0123], ["Al", 0.0042, 0.4559, 0.1284], ["B", 0.9726, 0.892, 0.4884], ["O", 0.5026, 0.992, 0.8197], ["Al", 0.1059, 0.1382, 0.8606], ["B", 0.1123, 0.779, 0.3803], ["O", 0.0676, 0.533, 0.8648], ["B", 0.7319, 0.6347, 0.4374], ["B", 0.2869, 0.4736, 0.6485], ["O", 0.3497, 0.5762, 0.1347], ["O", 0.0695, 0.2803, 0.829], ["B", 0.7593, 0.1776, 0.5731], ["B", 0.1374, 0.9959, 0.0558], ["B", 0.8589, 0.3547, 0.981], ["O", 0.689, 0.8326, 0.918], ["O", 0.9787, 0.5584, 0.0344], ["B", 0.7179, 0.032, 0.7039], ["O", 0.9561, 0.3575, 0.6893], ["Al", 0.1813, 0.2986, 0.7127], ["O", 0.3777, 0.3778, 0.4419], ["B", 0.9589, 0.8737, 0.2913], ["O", 0.4043, 0.9237, 0.9771], ["O", 0.2555, 0.5462, 0.5659], ["O", 0.7519, 0.5439, 0.3728], ["O", 0.8669, 0.1729, 0.5984], ["B", 0.0354, 0.605, 0.949], ["O", 0.9307, 0.4788, 0.2526], ["B", 0.6126, 0.4886, 0.8391], ["O", 0.2895, 0.2076, 0.4815], ["Al", 0.17, 0.1242, 0.4867], ["O", 0.2459, 0.8113, 0.5878], ["O", 0.9187, 0.3566, 0.4599], ["O", 0.8107, 0.0046, 0.7692], ["Al", 0.5097, 0.6165, 0.4667], ["O", 0.6322, 0.6839, 0.4402], ["Al", 0.7806, 0.4875, 0.2479], ["O", 0.178, 0.0012, 0.5737], ["B", 0.3258, 0.1945, 0.8789], ["Al", 0.9917, 0.4625, 0.3888], ["O", 0.2417, 0.1825, 0.7995], ["O", 0.2973, 0.3521, 0.6183], ["O", 0.5303, 0.5209, 0.5734], ["O", 0.1372, 0.0868, 0.9893], ["O", 0.756, 0.3419, 0.2626], ["O", 0.8491, 0.7827, 0.7389], ["O", 0.9228, 0.8894, 0.5879], ["O", 0.3805, 0.1059, 0.9196], ["O", 0.3012, 0.4398, 0.268], ["O", 0.387, 0.7482, 0.057], ["O", 0.0021, 0.0614, 0.7925], ["O", 0.4201, 0.7478, 0.7524], ["O", 0.7301, 0.5332, 0.1211], ["B", 0.4996, 0.5252, 0.6774], ["B", 0.3191, 0.3081, 0.5104], ["O", 0.113, 0.224, 0.6076], ["B", 0.6654, 0.8449, 0.0263], ["B", 0.8582, 0.8646, 0.1032], ["B", 0.3827, 0.636, 0.0416], ["O", 0.9175, 0.8244, 0.0163], ["O", 0.4377, 0.5475, 0.3601], ["O", 0.3886, 0.5105, 0.7147], ["B", 0.1774, 0.8954, 0.5541], ["B", 0.4275, 0.0047, 0.9037], ["O", 0.3443, 0.2974, 0.9211], ["O", 0.064, 0.7148, 0.9475], ["O", 0.9741, 0.7013, 0.6119], ["O", 0.5674, 0.5603, 0.7644], ["O", 0.6519, 0.5365, 0.9382], ["O", 0.2236, 0.634, 0.7997], ["O", 0.9082, 0.9044, 0.1982], ["O", 0.0297, 0.1653, 0.436], ["O", 0.7151, 0.2299, 0.4842], ["Al", 0.976, 0.2642, 0.5707], ["B", 0.5286, 0.9532, 0.7184], ["O", 0.0543, 0.1241, 0.2412], ["O", 0.7743, 0.1554, 0.0884], ["B", 0.7783, 0.1288, 0.9792], ["O", 0.0432, 0.796, 0.293], ["Al", 0.7502, 0.8618, 0.7981], ["O", 0.4015, 0.586, 0.9446], ["B", 0.972, 0.3335, 0.7949], ["Al", 0.8334, 0.2486, 0.1752], ["B", 0.9951, 0.1586, 0.33], ["Al", 0.2668, 0.6753, 0.5097], ["O", 0.1044, 0.8937, 0.014], ["O", 0.6868, 0.1161, 0.6421], ["O", 0.888, 0.1961, 0.3028], ["O", 0.195, 0.0459, 0.3561], ["O", 0.7457, 0.8679, 0.1039], ["Al", 0.6341, 0.2874, 0.9255], ["O", 0.924, 0.9199, 0.3915], ["B", 0.9136, 0.7899, 0.6495], ["O", 0.8737, 0.077, 0.94], ["B", 0.9248, 0.6464, 0.5237], ["B", 0.3764, 0.4571, 0.3656], ["B", 0.4157, 0.3246, 0.0081]]}, "structure_after_r2scan": {"lattice_angstrom": [[12.346, -0.101, -0.113], [-0.101, 11.753, 0.201], [-0.113, 0.201, 11.891]], "sites_fractional": [["Al", 0.4079, 0.8143, 0.6095], ["O", 0.9175, 0.3305, 0.0801], ["O", 0.9861, 0.5913, 0.4636], ["O", 0.4161, 0.7173, 0.4973], ["B", 0.1796, 0.4294, 0.2649], ["O", 0.1913, 0.7083, 0.3833], ["O", 0.2008, 0.4538, 0.7352], ["Al", 0.8103, 0.2937, 0.3953], ["O", 0.4867, 0.9366, 0.6055], ["B", 0.7178, 0.4948, 0.0104], ["B", 0.4716, 0.8246, 0.0181], ["O", 0.8946, 0.3506, 0.8739], ["O", 0.6191, 0.3818, 0.8098], ["Al", 0.3757, 0.6343, 0.8059], ["O", 0.3856, 0.3855, 0.1018], ["B", 0.1383, 0.0479, 0.2686], ["O", 0.6394, 0.958, 0.7311], ["O", 0.6933, 0.1566, 0.9076], ["O", 0.1657, 0.9868, 0.1773], ["O", 0.0854, 0.8392, 0.4878], ["O", 0.7486, 0.3744, 0.9942], ["B", 0.1679, 0.5483, 0.7981], ["O", 0.1362, 0.4218, 0.1606], ["B", 0.0227, 0.8069, 0.9997], ["O", 0.8132, 0.677, 0.501], ["B", 0.8963, 0.0567, 0.843], ["O", 0.566, 0.7889, 0.0687], ["O", 0.13, 0.4319, 0.3627], ["B", 0.341, 0.4723, 0.1501], ["O", 0.5268, 0.2997, 0.0087], ["Al", 0.004, 0.4532, 0.1247], ["B", 0.9771, 0.8874, 0.4989], ["O", 0.4649, 0.0223, 0.7818], ["Al", 0.1039, 0.1399, 0.871], ["B", 0.1056, 0.772, 0.3852], ["O", 0.0713, 0.5371, 0.8519], ["B", 0.7328, 0.6363, 0.4286], ["B", 0.2906, 0.4743, 0.647], ["O", 0.3347, 0.5828, 0.1213], ["O", 0.0722, 0.2849, 0.8325], ["B", 0.7587, 0.1913, 0.5791], ["B", 0.1281, 0.9929, 0.0678], ["B", 0.8612, 0.3531, 0.978], ["O", 0.6946, 0.8407, 0.9306], ["O", 0.9789, 0.5509, 0.0196], ["B", 0.7125, 0.052, 0.7227], ["O", 0.9582, 0.3569, 0.686], ["Al", 0.1822, 0.2989, 0.7172], ["O", 0.3722, 0.3767, 0.4412], ["B", 0.9533, 0.8708, 0.3006], ["O", 0.4688, 0.9272, 0.9618], ["O", 0.2599, 0.5486, 0.5608], ["O", 0.7562, 0.5486, 0.3618], ["O", 0.8647, 0.1722, 0.5938], ["B", 0.0344, 0.6051, 0.9359], ["O", 0.9362, 0.4869, 0.2479], ["B", 0.6189, 0.4943, 0.8275], ["O", 0.2838, 0.2022, 0.4875], ["Al", 0.1638, 0.1212, 0.4982], ["O", 0.2596, 0.8136, 0.5737], ["O", 0.9258, 0.3595, 0.4563], ["O", 0.8083, 0.0114, 0.7748], ["Al", 0.5124, 0.6162, 0.4534], ["O", 0.6343, 0.6825, 0.4292], ["Al", 0.7897, 0.4936, 0.239], ["O", 0.1678, 0.9937, 0.5875], ["B", 0.3234, 0.1912, 0.8915], ["Al", 0.9967, 0.4723, 0.3874], ["O", 0.2387, 0.182, 0.812], ["O", 0.2965, 0.35, 0.6205], ["O", 0.5244, 0.5169, 0.5643], ["O", 0.1339, 0.0904, 0.004], ["O", 0.7625, 0.3448, 0.259], ["O", 0.8299, 0.7817, 0.7416], ["O", 0.9285, 0.8843, 0.5984], ["O", 0.3765, 0.0983, 0.9332], ["O", 0.297, 0.4418, 0.2629], ["O", 0.381, 0.7581, 0.0304], ["O", 0.9962, 0.0652, 0.807], ["O", 0.4257, 0.7538, 0.7393], ["O", 0.7449, 0.5397, 0.1072], ["B", 0.4987, 0.5262, 0.6697], ["B", 0.3156, 0.3053, 0.5131], ["O", 0.1118, 0.222, 0.6145], ["B", 0.6698, 0.8158, 0.0382], ["B", 0.8553, 0.8422, 0.1169], ["B", 0.3795, 0.6408, 0.0289], ["O", 0.915, 0.8062, 0.0306], ["O", 0.4406, 0.5446, 0.3468], ["O", 0.3915, 0.5116, 0.7111], ["B", 0.1783, 0.8896, 0.5563], ["B", 0.4358, 0.0126, 0.8925], ["O", 0.345, 0.2961, 0.932], ["O", 0.0564, 0.7194, 0.9357], ["O", 0.9552, 0.6871, 0.6294], ["O", 0.5681, 0.5666, 0.7531], ["O", 0.6652, 0.5447, 0.9227], ["O", 0.2346, 0.6369, 0.8046], ["O", 0.8981, 0.8996, 0.207], ["O", 0.0277, 0.1636, 0.4437], ["O", 0.7147, 0.2482, 0.4891], ["Al", 0.9778, 0.2609, 0.5707], ["B", 0.5232, 0.9706, 0.7039], ["O", 0.0437, 0.1138, 0.25], ["O", 0.7641, 0.1504, 0.0947], ["B", 0.7707, 0.1249, 0.9852], ["O", 0.0315, 0.7887, 0.3011], ["Al", 0.7425, 0.867, 0.8034], ["O", 0.4142, 0.5855, 0.9403], ["B", 0.9757, 0.3349, 0.794], ["Al", 0.83, 0.2434, 0.1783], ["B", 0.9889, 0.1529, 0.3379], ["Al", 0.2763, 0.6782, 0.4969], ["O", 0.0918, 0.8936, 0.0201], ["O", 0.6873, 0.1419, 0.6593], ["O", 0.8845, 0.1915, 0.3101], ["O", 0.1843, 0.0391, 0.3701], ["O", 0.7468, 0.8217, 0.1223], ["Al", 0.635, 0.2885, 0.9227], ["O", 0.9298, 0.922, 0.4005], ["B", 0.9024, 0.7829, 0.6597], ["O", 0.8671, 0.0788, 0.9505], ["B", 0.9172, 0.6439, 0.5292], ["B", 0.3748, 0.4556, 0.3595], ["B", 0.4229, 0.3276, 0.012]]}, "run_times": ["r²SCAN and HSE06 on the channel's crystal in our DFT code (8 atoms): 26 s on 16 vCPUs (Intel Xeon).", "melt, quench and vibrations of the glass with PET-MAD, 6 runs (125 atoms): 2,327 to 3,425 s each on 4 vCPUs (AMD EPYC).", "r²SCAN relaxation of the glass in our DFT code, 6 runs (125 atoms): 206 to 721 s each on 16 vCPUs (AMD EPYC, Intel Xeon).", "levels of the glass in our DFT code, once with HSE06 and twice with dielectric-dependent PBE0, 6 runs (125 atoms): 221 to 334 s each on 16 vCPUs (AMD EPYC).", "melt and quench of the insulator on the channel with PET-MAD, 10 runs (244 atoms): 514 to 1,695 s each on 16 vCPUs (AMD EPYC, Intel Xeon).", "r²SCAN relaxation of the stack in our DFT code, 10 runs (244 atoms): 116 to 311 s each on 16 vCPUs (AMD EPYC, Intel Xeon)."]}